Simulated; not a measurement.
{"formula": "Co4Ir", "space_group": "Imma", "property": "magnetic moments under pressure", "method": {"name": "r²SCAN, from cells of slightly less and more volume with the shape and atoms relaxed, at 0 K", "program": "dft", "known_error": "In our tests of r²SCAN on three strongly magnetic metals, the net moment's fall with pressure was within 12% of the measured one in two of them, but three times too small in YFe₂, and in 29 crystals whose d ln m/d ln V was 1 or more, another meta-GGA found no magnetic order in half, and typically differed by a factor of two in the rest."}, "notes": ["The values leave out spin–orbit coupling.", "The remaining notes are on the crystal's structure and ground state.", "Another structure of this formula, one from Alexandria in space group I4/m, lies 20 meV per atom below the crystal.", "r²SCAN puts the magnetic metals Cr, Fe and Co too low in energy beside many of their compounds, so one that has been made can seem unstable, most of all where that element is among its competing phases.", "The magnetic orders were compared without spin–orbit coupling, which is strong on Ir, and can change which is lowest.", "r²SCAN can give a metal moments that are too large, or that the real one lacks, and can choose the wrong order."], "caution": "Some of these results are doubtful; see the notes after them.", "structure": {"cell": {"a": 3.903, "b": 5.026, "c": 11.896}, "sites": [["Co", "4a", 0, 0, 0], ["Co", "4e", 0, 0.25, 0.3885], ["Co", "8h", 0, 0.0083, 0.2006], ["Ir", "4e", 0, 0.25, 0.6032]], "relaxed_in": "r²SCAN", "starting_structure": "a calculated one from the Alexandria database"}, "values": {"log_moment_slope_with_log_volume": 0.43, "hydrostatic_bulk_modulus_GPa": 244}, "ground_state": {"method": "r²SCAN", "program": "dft", "energy_above_hull_meV_per_atom": 43, "magnetic_order": "ferromagnetic"}, "notes_on_the_results": {"notes": ["With 2% less and more volume (steps of 0.02 in ln V), and the shape and atoms relaxed, in the same magnetic order, the pressure changes by +5.11 and −4.64 GPa, which is a bulk modulus of 244 GPa. Each 1% of volume changes a by 0.31%, b by 0.32% and c by 0.37%.", "The integral of the spin density's size, which is 1.90 μB per atom, changes by −0.88% when squeezed and by +0.84% when stretched, so d ln m/d ln V is 0.43. The net moment changes by −0.054 and +0.051 μB per formula unit.", "Its elastic constants didn't settle whether the structure is mechanically stable, and these results are for it with its symmetry kept."]}, "run_times": {"this_property": ["r²SCAN relaxation in a fixed cell, 6 runs (10 atoms, 960 k-points, spin-polarised): from 24 s (3 steps) to 1.7 min (4 steps) on 16 vCPUs, summing to 5.6 min."]}}